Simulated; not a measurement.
{"formula": "La2Ni3ZnSn4", "space_group": "P-4m2", "property": "Mössbauer parameters", "of": {"nucleus": "119Sn"}, "method": {"name": "r²SCAN", "program": "dft", "known_error": "In our tests its isomer shifts missed 27 measured ones by 0.12 mm/s on average, and its splittings were typically a quarter off, and too large for tin(II)."}, "notes": ["The parameters are for atoms at rest. Velocities are for the γ ray of 23.87 keV. The splitting has the sign of eQVzz, for the excited level's tabulated quadrupole moment Q of −132 mb (Stone, IAEA, INDC(NDS)-0833, 2021). A site's number counts its element's sites in the structure's order.", "The isomer shift is against CaSnO₃ or SnO₂, from the density at the nucleus by a straight line that is fitted to the measured shifts of 27 sites. How well it ranks similar crystals hasn't been tested.", "Spin–orbit coupling is left out, which can move the gradients at and beside Sn. In our tests it moved some heavy elements' by next to nothing, and Bi's in Bi₂Se₃ by over half."], "structure": {"cell": {"a": 4.457, "c": 10.495}, "sites": [["La", "2g", 0, 0.5, 0.248], ["Ni", "1a", 0, 0, 0], ["Ni", "2g", 0, 0.5, 0.6226], ["Zn", "1b", 0.5, 0.5, 0], ["Sn", "1c", 0.5, 0.5, 0.5], ["Sn", "1d", 0, 0, 0.5], ["Sn", "2g", 0, 0.5, 0.8635]], "relaxed_in": "r²SCAN", "starting_structure": "a calculated one from the Alexandria database"}, "values": {"sites": {"Sn1": {"isomer_shift_mm_per_s": 1.69, "quadrupole_splitting_mm_per_s": 1.13, "Vzz_1e21_V_per_m2": -13.7, "asymmetry": 0, "Vzz_axis": "along c"}, "Sn2": {"isomer_shift_mm_per_s": 1.7, "quadrupole_splitting_mm_per_s": 1.11, "Vzz_1e21_V_per_m2": -13.3, "asymmetry": 0, "Vzz_axis": "along c"}, "Sn3": {"isomer_shift_mm_per_s": 1.73, "quadrupole_splitting_mm_per_s": 0.35, "Vzz_1e21_V_per_m2": -3.87, "asymmetry": 0.8, "Vzz_axis": "at right angles to c"}}, "mean_isomer_shift_mm_per_s": 1.71}, "ground_state": {"method": "r²SCAN", "program": "dft", "energy_above_hull_meV_per_atom": 34, "magnetic_order": "none"}, "notes_on_the_results": {"notes": ["By Löwdin's projections, Sn1's valence shell holds 1.38 s and 2.92 p electrons, of which the p orbital along the axis of Vzz holds 1.12 electrons, and the two across it 0.90 each on average; Sn2's valence shell holds 1.39 s and 2.92 p electrons, of which the p orbital along the axis of Vzz holds 1.11 electrons, and the two across it 0.90 each on average; Sn3's valence shell holds 1.46 s and 3.32 p electrons, of which the p orbital along the axis of Vzz holds 1.10 electrons, and the two across it 1.11 each on average. These counts move charge from anions to cations, so they compare only between sites with like neighbours, and to about 0.03 electron. In our tests such counts followed large changes of a gradient, but not always those of about 10%. In a few test crystals an s electron was worth about +3.6 mm/s of shift, and a p electron −0.4."]}, "run_times": {"this_property": ["r²SCAN single point with electric field gradients (10 atoms, 1,960 k-points): 38 s on 16 vCPUs (AMD EPYC).", "r²SCAN single point with electric field gradients (10 atoms, 864 k-points): 75 s on 4 vCPUs (AMD EPYC).", "r²SCAN single point (10 atoms, 432 k-points): 53 s on 4 vCPUs (AMD EPYC).", "Together these used 19 vCPU-minutes."]}}